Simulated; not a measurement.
{"subject": "Segregation of Ru in place of Al to the coincidence interface of NiAl(110) with N-terminated wurtzite AlN(000-1)", "series": ["Guests in place of Al at the coincidence interface of NiAl(110) with N-terminated wurtzite AlN(000-1), in which the guest changes", "Ru in place of Al at the interfaces of NiAl (CsCl type), in which the other material or the faces that meet changes"], "method": "Plane-wave PAW r²SCAN, at a cutoff of 510 eV, with no spin–orbit coupling, zero-point energy or entropy. The periodic cell has 196 sites and one guest for every 0.93 nm² of the interface, 8.1 Å from its images. Its size is fixed, and its second interface, whose atoms are held, is 14.2 Å away across the NiAl. The learned potential PET-MAD proposed forms at the interface from 71 starts. r²SCAN relaxed 8 of those forms, mostly the likeliest to be lowest. The perfect crystal, in a cell of 128 sites, was searched likewise. Throughout, the perfect crystal included, the guest replaces one Al atom. It may prefer another sort of site, which isn't compared here. A guest beside a vacancy wasn't tried, and a large one may lie lower there. Nor was it tried on the sites of the AlN or inside that, where it may lie lower. Relaxations ran to 0.015 eV/Å, looser than the program's default, on 4 k-points with a Gaussian smearing of 0.25 eV. Each energy is a single point on 26 k-points, at a smearing of 0.15 eV, with a search for lower electronic states, extrapolated to no smearing. In those the program solves a few k-points and interpolates to the rest, which isn't its default, and the search's trials take a coarser mesh. The other cells' meshes are about as dense. The other methods are such single points on r²SCAN's lowest structures, scaled to their own volume of NiAl: PBEsol (480 eV, lengths × 0.9993) and RPBE (480 eV, lengths × 1.0186). Neighbours are an element's atoms up to 1.25 times as far as its nearest. A Bader charge is left out where the program warned that the basins are ill-defined. A segregation energy is a form's energy less that of the guest's lowest form in the perfect crystal, so a negative one means that the interface binds it. Whether the guest would dissolve or precipitate isn't tested.", "known_errors": "In our tests on 6 cases at interfaces, twice the area moved the lowest segregation energy by 0.04 eV on average (8% of the mean size, and at most 0.11 eV), and the change in the work of separation by 0.07 eV on average (8% of the mean size, and at most 0.18 eV). Harder searches on other potentials found a form over 0.05 eV lower, in the bulk or at the interface, in none of 20 random cases, and on the faces in 4 of 20. None of those tests had a compound wire or SiO2. ", "lab_check": "Too few measurements could be compared to pass or fail our segregation energies at interfaces. Against the only one, a loosely measured enthalpy at Al's interface with Al₂O₃, r²SCAN bound the guest too weakly, by 57% of the measured size.", "clean_interface": {"method": "r²SCAN", "surface_cells_of_wire_and_partner": [8, 11], "angle_between_their_shortest_lattice_vectors_deg": 12.4, "wire_strain_percent": 0, "partner_principal_strains_percent": [3.7, -2.7], "wire_thickness_A": 14.2, "partner_thickness_A": 10.3, "wire_atoms_in_a_full_layer": 16, "wire_atoms_added_at_the_interface": -4, "wires_outer_layers": [{"atoms": 12, "spacing_from_the_partners_first_layer_A": 1.84}], "pairs_across_the_interface": {"Al-Al": {"shortest_A": 2.65, "within_2.9_A": {"pairs_per_nm2": 6.5, "mean_A": 2.77}}, "Al-N": {"shortest_A": 1.88, "within_2.3_A": {"pairs_per_nm2": 7.5, "mean_A": 1.94}}, "Ni-Al": {"shortest_A": 2.72, "within_2.94_A": {"pairs_per_nm2": 5.4, "mean_A": 2.83}}, "Ni-N": {"shortest_A": 1.98, "within_2.34_A": {"pairs_per_nm2": 5.4, "mean_A": 2.03}}}, "work_of_separation_J_m2": 3.96, "parted_face": "The faces keep the interface's own arrangement or number of atoms, so they aren't both perfect.", "work_of_adhesion_against_a_perfect_face_J_m2": 3.44, "work_of_parting_one_layer_within_the_wire_J_m2": 3.42, "found_by": "learned potentials' searches over translations and the number of the wire's formula units, with the lowest forms relaxed in r²SCAN. The orientation and termination were chosen, and the interface was kept sharp.", "antisites": "The clean interface already has Ni on a site of the crystal's Al (2.8 Å from the plane). Sites here are named by their atoms in the clean cell. So a guest or vacancy in such an atom's place is really on the other sublattice, and its binding includes that antisite's removal, while the other element in its place restores the crystal's order."}, "in_the_perfect_crystal": [{"form": "in place of Al", "r²SCAN": {"site_without_the_guest": {"neighbours": "8 Ni at a mean 2.48 Å and 6 Al at a mean 2.86 Å", "Voronoi_volume_A3": 11.7}, "guest_to_neighbours_A": {"Ni": [2.56, 2.56, 2.56, 2.56, 2.56, 2.56, 2.56, 2.56], "Al": [2.78, 2.78, 2.78, 2.79, 2.79, 2.79]}, "guest_Voronoi_volume_A3": 12.3, "largest_move_of_the_host_A": 0.08, "guest_Bader_charge_e": -0.86, "guest_Hirshfeld_moment_muB": 0.0}, "PBEsol": {"guest_Hirshfeld_moment_muB": 0.0}, "RPBE": {"guest_Hirshfeld_moment_muB": 0.0}}], "at_the_interface": [{"form": "in place of Al, 2.9 Å from the plane", "such_places_per_nm2": 1.08, "r²SCAN": {"site_without_the_guest": {"neighbours": "7 Ni at a mean 2.48 Å and 6 Al at a mean 2.85 Å", "Voronoi_volume_A3": 12.7}, "guest_to_neighbours_A": {"Al": [2.47, 2.55, 2.6, 2.86, 2.87], "Ni": [2.48, 2.51, 2.57, 2.6, 2.62, 2.66, 2.68]}, "guest_Voronoi_volume_A3": 12.8, "largest_move_of_the_host_A": 0.3, "guest_Bader_charge_e": -1.4, "guest_Hirshfeld_moment_muB": 0.0, "segregation_energy_eV": -0.75}, "PBEsol": {"guest_Hirshfeld_moment_muB": 0.0}, "RPBE": {"guest_Hirshfeld_moment_muB": 0.0}}, {"form": "in place of Al, 3.0 Å from the plane", "such_places_per_nm2": 1.08, "r²SCAN": {"site_without_the_guest": {"neighbours": "6 Ni at a mean 2.43 Å and 5 Al at a mean 2.79 Å", "Voronoi_volume_A3": 14.2}, "guest_to_neighbours_A": {"Al": [2.37, 2.66, 2.7, 2.87, 2.89], "Ni": [2.38, 2.44, 2.56, 2.57, 2.59, 2.61]}, "guest_Voronoi_volume_A3": 13.9, "largest_move_of_the_host_A": 0.26, "guest_Bader_charge_e": -1.17, "guest_Hirshfeld_moment_muB": 0.56, "segregation_energy_eV": -0.34}}, {"form": "in place of Al, 2.9 Å from the plane", "such_places_per_nm2": 1.08, "r²SCAN": {"site_without_the_guest": {"neighbours": "8 Ni at a mean 2.48 Å and 6 Al at a mean 2.89 Å", "Voronoi_volume_A3": 11.8}, "guest_to_neighbours_A": {"Ni": [2.48, 2.54, 2.55, 2.59, 2.6, 2.63, 2.67, 2.72], "Al": [2.6, 2.7, 2.74, 2.77, 2.79, 3.05]}, "guest_Voronoi_volume_A3": 12.5, "largest_move_of_the_host_A": 0.3, "guest_Bader_charge_e": -0.96, "guest_Hirshfeld_moment_muB": 0.0, "segregation_energy_eV": -0.33}}, {"form": "in place of Al, 2.9 Å from the plane", "such_places_per_nm2": 1.08, "r²SCAN": {"site_without_the_guest": {"neighbours": "8 Ni at a mean 2.46 Å and 6 Al at a mean 2.90 Å", "Voronoi_volume_A3": 11.7}, "guest_to_neighbours_A": {"Ni": [2.4, 2.49, 2.53, 2.53, 2.56, 2.62, 2.64, 2.67], "Al": [2.68, 2.71, 2.73, 2.76, 2.99, 3.06]}, "guest_Voronoi_volume_A3": 12.3, "largest_move_of_the_host_A": 0.26, "guest_Bader_charge_e": -0.78, "guest_Hirshfeld_moment_muB": 0.59, "segregation_energy_eV": -0.28}}, {"form": "in place of Al, 2.8 Å from the plane", "such_places_per_nm2": 1.08, "r²SCAN": {"site_without_the_guest": {"neighbours": "8 Ni at a mean 2.48 Å and 5 Al at a mean 2.88 Å", "Voronoi_volume_A3": 11.9}, "guest_to_neighbours_A": {"Ni": [2.44, 2.53, 2.57, 2.58, 2.58, 2.58, 2.63, 2.66, 2.95], "Al": [2.66, 2.74, 2.79, 2.83, 2.99]}, "guest_Voronoi_volume_A3": 12.5, "largest_move_of_the_host_A": 0.19, "guest_Bader_charge_e": -0.71, "guest_Hirshfeld_moment_muB": 0.73, "segregation_energy_eV": -0.16}}, {"form": "in place of Al, 2.9 Å from the plane", "such_places_per_nm2": 1.08, "r²SCAN": {"site_without_the_guest": {"neighbours": "7 Ni at a mean 2.44 Å and 6 Al at a mean 2.94 Å", "Voronoi_volume_A3": 12.8}, "guest_to_neighbours_A": {"Ni": [2.32, 2.45, 2.49, 2.57, 2.6, 2.62, 2.7], "Al": [2.71, 2.73, 2.86, 2.89, 2.93, 3.18]}, "guest_Voronoi_volume_A3": 13.5, "largest_move_of_the_host_A": 0.14, "guest_Hirshfeld_moment_muB": 1.06, "segregation_energy_eV": -0.09}}, {"form": "in place of Al, 0.7 Å from the plane (the tightest site)", "such_places_per_nm2": 1.08, "r²SCAN": {"site_without_the_guest": {"neighbours": "2 N at a mean 2.22 Å, 6 Ni at a mean 2.49 Å and 5 Al at a mean 2.96 Å", "Voronoi_volume_A3": 11.7}, "guest_to_neighbours_A": {"N": [2.32, 2.36], "Ni": [2.37, 2.4, 2.54, 2.55, 2.61, 2.78], "Al": [2.64, 2.69, 2.75, 3.26, 3.28]}, "guest_Voronoi_volume_A3": 12.4, "largest_move_of_the_host_A": 0.24, "guest_Bader_charge_e": -0.17, "guest_Hirshfeld_moment_muB": 1.32, "segregation_energy_eV": 0.41}}, {"form": "in place of Al, 1.0 Å from the plane (the roomiest site)", "such_places_per_nm2": 1.08, "r²SCAN": {"site_without_the_guest": {"neighbours": "1 N at a mean 1.94 Å and 4 Ni at a mean 2.50 Å", "Voronoi_volume_A3": 15.8}, "guest_to_neighbours_A": {"N": [2.13], "Ni": [2.32, 2.49, 2.57, 2.57, 2.66], "Al": [2.75, 2.85, 3.06, 3.12, 3.42]}, "guest_Voronoi_volume_A3": 15.4, "largest_move_of_the_host_A": 0.23, "guest_Bader_charge_e": 0.04, "guest_Hirshfeld_moment_muB": 1.27, "segregation_energy_eV": 0.78}}], "lowest_form": {"segregation_energy_eV": {"r²SCAN": -0.75, "PBEsol": -0.68, "RPBE": -0.67}, "agreement": "The methods agree on the sign. In r²SCAN, PBEsol and RPBE the interface binds the guest. They span 0.08 eV, or 11% of the largest."}, "cohesion": {"method": "The cell is parted between its two materials by 13 Å of vacuum, with a dipole correction, and relaxed. The change in the work of separation is the guest's energy on the faces less that in its lowest form at the interface (Rice and Wang's measure), so a positive one strengthens it and a negative one embrittles it. This is ideal brittle parting, with no plasticity, and it matters only as far as the guest gathers there. r²SCAN relaxed 4 of the potential's forms on the faces. The two materials stay joined at the cell's second interface.", "lab_check": "This sort missed its lab check, of the sign of a guest's effect on adhesion. With the guest in the lowest form that counted on either face, r²SCAN (in some cases r²SCAN+rVV10) had the right sign in 12 of 13 cases where it lowers a measured adhesion, and in 6 of 11 where it raises one (3 of 11 before we found values on oxides' faces unsound, and stopped counting them). With the guest kept on the wire's face those were 9 of 13 and 9 of 11. Most of the measurements are loose, and a bare face can be far more reactive than a real one.", "doubts": ["Some of these results are doubtful; see the notes after them."], "with_the_guest_on_the_face_of_the_wire": {"form": "0.2 Å beneath the outermost plane of the face of NiAl, with one Al site left empty 2.2 Å away", "r²SCAN": {"site_without_the_guest": {"neighbours": "3 Ni at a mean 2.44 Å and 4 Al at a mean 2.86 Å"}, "guest_off_that_site_A": 2.21, "guest_to_neighbours_A": {"Al": [2.39, 2.49, 2.49], "Ni": [2.46, 2.8, 2.81, 2.86, 3.06]}, "largest_move_of_the_host_A": 0.21, "guest_Bader_charge_e": -1.32, "guest_Hirshfeld_moment_muB": 1.01, "change_in_work_function_eV": -0.06, "segregation_energy_eV": -0.76}, "PBEsol": {"guest_Hirshfeld_moment_muB": 0.0}, "RPBE": {"guest_Hirshfeld_moment_muB": 0.0}, "change_in_work_of_separation_eV_per_guest": {"r²SCAN": -0.01, "PBEsol": 0.14, "RPBE": 0.04}, "at_this_coverage": {"r²SCAN": {"J_m2": 0.0, "percent_of_the_clean_work": 0.0}}, "agreement": "In PBEsol it raises the work of this parting, which may not be the easiest. In r²SCAN and RPBE the value is within 0.05 eV of zero. They span 0.15 eV, or 107% of the largest.", "on_another_form": "In PBEsol the change is that of another of r²SCAN's forms there, which lies lower in that method."}, "with_the_guest_on_the_face_of_the_other_material": "No form there counted, so there's no value, though that parting may be the easier one.", "notes_on_the_results": {"doubts": ["In r²SCAN, PBEsol and RPBE, on the faces, the cell without the guest is magnetic, and the guest can change its moments.", "The clean NiAl parts more easily within itself, so this isn't where the joint would break, and its own atoms may also gain by staying on the other face."]}}, "structure": {"about": "The lowest form at the interface, relaxed in r²SCAN, in Å, from the guest outwards. The interface is normal to z.", "cell": [[0.0, 8.099, 0.0], [-11.454, 0.0, 0.0], [0.233, -0.344, 24.457]], "atoms": "Ru 0.00 0.00 0.00; Al -0.35 1.70 1.75; Ni 1.76 0.07 1.74; Ni -1.41 -2.08 -0.18; Al 0.17 -1.79 1.81; Ni 1.60 2.01 -0.04; Al -2.58 0.14 -0.26; Ni -1.25 -0.05 -2.28; Ni 1.63 0.00 -2.06; Ni -1.42 2.24 -0.25; Ni 1.73 -2.04 -0.01; Al 0.21 -1.99 -2.04; Al 0.17 1.98 -2.08; Al 3.15 -0.01 -0.11; Al -2.67 -1.51 1.80; N -0.87 1.51 3.57; N 0.13 -1.46 3.70; Al 0.11 -4.01 -0.10; Al -2.72 -2.04 -2.20; Al -2.65 2.02 -2.32; Al 3.01 1.99 2.01; Al 0.22 -0.02 -4.19; Al 3.06 2.01 -2.10; Al 3.08 -2.04 -2.08; Al 3.17 -2.11 1.92; Ni -1.45 -3.65 1.79; N 2.25 0.82 3.63; Al -1.23 -0.25 4.18; Ni -4.06 -1.88 -0.07; Ni -4.06 2.00 -0.42; Ni 1.43 3.92 1.81; N -2.95 -0.78 3.54; Ni -4.12 -0.02 -2.20; Al 1.87 -0.95 4.25; Ni -1.27 4.07 -2.15; Al 0.85 1.98 4.27; Ni -1.21 -2.07 -4.14; Ni 1.61 4.04 -2.09; Ni -1.19 2.01 -4.23; Ni 1.64 -2.05 -4.11; Ni 1.63 2.03 -4.14; Al -2.92 -4.02 -0.07; Al -2.66 -0.02 -4.23; Ni 4.51 -0.01 -2.15; Ni 4.59 1.98 -0.09; Ni 4.59 -2.08 0.00; Al 3.06 4.01 -0.08; Ni 4.73 0.04 1.80; Al 3.03 -0.01 -4.14; Al -0.21 -3.23 4.26; Al -2.33 2.67 4.07; N 1.18 3.72 3.76; Al -5.44 0.02 -0.12; N 3.24 -2.16 3.80; N -1.96 -3.66 3.68; Al -4.91 2.25 1.70; Al 0.20 4.04 -4.13; N -4.14 2.22 3.48; Al -3.32 -2.50 4.26; Al 4.01 1.19 4.31; Al -4.38 0.44 4.11; Ni 4.52 3.71 1.76; Ni -4.13 4.01 -2.23; Al -5.32 -2.62 1.79; Ni -4.15 -2.04 -4.17; N -1.27 -0.27 6.09; Ni -4.13 2.00 -4.25; Al -5.53 -2.08 -2.08; N 4.22 2.97 3.67; Al -5.58 2.03 -2.21; Ni -1.21 -0.02 -6.25; Ni 4.51 4.03 -2.08; Al -2.68 4.04 -4.20; Ni 4.47 -2.03 -4.13; Ni 4.45 2.01 -4.20; Ni 1.62 -0.01 -6.24; N 5.31 0.02 3.69; Al 2.89 -3.92 4.29; Al 0.21 -2.04 -6.17; N 0.83 1.93 6.15; N 1.86 -0.99 6.16; Al 0.21 2.01 -6.20; Al 3.07 4.04 -4.12; Ni -5.40 4.00 -0.10; Al 4.99 -1.70 4.30; Al 0.11 -1.46 6.70; N -5.09 -2.86 3.67; Al -0.94 1.49 6.68; N -0.22 -3.23 6.16; Al -5.56 -0.01 -4.19; N -2.31 2.65 6.04; Al -2.66 -2.04 -6.17; Al -2.66 2.01 -6.22; Al 2.20 0.76 6.75; Al 3.05 -2.04 -6.17; Al 3.03 2.01 -6.19; Al -3.01 -0.72 6.69; N -3.34 -2.49 6.14; N 3.96 1.20 6.18; Ni -4.10 -0.01 -6.20; N -4.36 0.45 6.05; Ni -1.22 4.04 -6.17; Ni 1.63 4.04 -6.17; Ni 4.46 -0.01 -6.21; Al -5.46 3.44 4.19; Al 1.16 3.69 6.73; Al 3.24 -2.19 6.73; Al -1.96 -3.70 6.69; N 2.91 -3.95 6.19; Al -5.56 4.03 -4.20; Al -4.04 2.20 6.66; N 5.00 -1.75 6.19; Al 0.19 0.00 -8.31; Ni -4.10 4.03 -6.24; Ni -1.24 -2.05 -8.16; Al 4.29 2.96 6.73; Al -5.55 -2.04 -6.19; Ni -1.22 2.03 -8.23; Al -5.55 2.01 -6.22; Ni 1.60 -2.03 -8.19; Al 5.35 0.01 6.72; Ni 1.61 2.03 -8.20; Ni 4.47 4.03 -6.22; Al -2.63 -0.01 -8.27; N 0.10 -1.44 8.60; N -0.93 1.50 8.59; Al 3.03 -0.01 -8.26; N -5.42 3.40 6.10; Al -5.08 -2.95 6.72; N 2.20 0.78 8.64; N -3.02 -0.71 8.59; Al 0.18 4.04 -8.23; Al -1.28 -0.25 9.16; Ni -4.07 -2.04 -8.17; Ni -4.08 1.99 -8.22; Al 1.84 -0.98 9.17; Al 0.81 1.96 9.21; N 1.14 3.71 8.63; N 3.24 -2.17 8.64; Ni 4.47 2.01 -8.20; N -1.97 -3.67 8.60; Ni 4.50 -2.03 -8.19; Al -2.68 4.03 -8.27; Al 3.05 4.04 -8.24; N -4.05 2.22 8.57; Al -0.23 -3.20 9.20; Al -2.31 2.68 9.17; Al -5.52 -0.02 -8.23; N 4.28 2.97 8.62; Al -3.33 -2.47 9.20; Al 3.95 1.22 9.24; N 5.33 0.04 8.62; Al -4.38 0.48 9.22; Al 0.18 -2.04 -10.19; Al 2.89 -3.94 9.19; N -5.08 -2.93 8.62; Al 0.22 2.04 -10.27; Ni 1.64 0.01 -10.39; Ni -1.20 0.01 -10.50; Al 5.00 -1.73 9.19; Al -5.52 4.03 -8.27; Al -2.66 -2.04 -10.21; Al -2.66 2.01 -10.24; Al 3.07 -2.03 -10.15; Al 3.06 2.03 -10.23; Ni -4.04 -0.04 -10.25; Ni 1.58 4.06 -10.23; Ni -1.27 4.05 -10.28; N -1.29 -0.28 11.05; Ni 4.53 0.00 -10.21; Al -5.43 3.41 9.17; N 1.84 -1.02 11.06; N 0.81 1.93 11.12; N -0.23 -3.22 11.12; N -2.30 2.64 11.07; Al -5.51 -2.03 -10.16; Al 0.09 -1.43 11.66; Al -0.94 1.45 11.66; Al -5.55 2.00 -10.21; N -3.32 -2.50 11.11; N 3.94 1.20 11.15; Ni -4.11 4.00 -10.42; Ni 4.48 4.03 -10.30; Al 2.19 0.71 11.72; N -4.39 0.46 11.12; N 2.88 -3.96 11.09; Al -3.01 -0.73 11.76; Al 3.24 -2.19 11.59; N 5.01 -1.77 11.10; Al 1.14 3.69 11.79; Al -1.96 -3.73 11.76; Al -4.05 2.24 11.69; N -5.44 3.38 11.05; Al 4.28 2.98 11.74; Al 5.33 -0.02 11.79; Al -5.07 -3.00 11.66"}, "run_times": ["relaxations with the learned potential PET-MAD, which propose the guest's sites, 3 runs (128 to 196 atoms): 64 to 286 s each on 16 vCPUs (AMD EPYC, Intel Xeon).", "r²SCAN relaxation, 12 runs (128 to 196 atoms): 128 to 820 s each on 8 vCPUs (AMD EPYC, Intel Xeon).", "r²SCAN single point, with a search for lower electronic states, in the DFT code (128 atoms): 36 s on one H200.", "r²SCAN single point, with a search for lower electronic states, in the DFT code, 3 runs (128 to 196 atoms): 430 to 1,139 s each on 16 vCPUs (Intel Xeon, Intel Xeon 6975P-C).", "PBEsol stresses of the perfect crystal, for its lattice, in the DFT code (2 atoms): 5 s on 16 vCPUs (AMD EPYC).", "PBEsol single point, with a search for lower electronic states, in the DFT code (128 atoms): 160 s on 16 vCPUs (Intel Xeon).", "PBEsol single point, with a search for lower electronic states, in the DFT code (128 atoms): 19 s on one H200.", "RPBE stresses of the perfect crystal, for its lattice, in the DFT code (2 atoms): 7 s on 16 vCPUs (AMD EPYC).", "RPBE single point, with a search for lower electronic states, in the DFT code (128 atoms): 246 s on 16 vCPUs (AMD EPYC 9755).", "RPBE single point, with a search for lower electronic states, in the DFT code, 6 runs (128 to 196 atoms): 23 to 140 s each on one H100.", "r²SCAN single point, with a search for lower electronic states, in the DFT code, 15 runs (196 atoms): 44 to 194 s each on one H100.", "r²SCAN single point, with a search for lower electronic states, in the DFT code, in which at least one calculation stopped for want of memory, 6 runs (196 atoms): 689 to 1,466 s each on 16 vCPUs (AMD EPYC, Intel Xeon).", "r²SCAN relaxation, 7 runs (196 atoms): 20 to 38 s each on one H100.", "PBEsol single point, with a search for lower electronic states, in the DFT code, 5 runs (196 atoms): 24 to 99 s each on one H100.", "r²SCAN relaxation, 3 runs (196 atoms): 864 to 2,520 s each on 16 vCPUs (AMD EPYC, Intel Xeon)."]}